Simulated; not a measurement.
{"formula": "Sr4CoHfO8", "space_group": "Cmmm", "property": "lattice thermal conductivity", "of": {"temperature_K": 300}, "method": {"name": "harmonic phonons by finite displacements in r²SCAN+U", "program": "Our DFT code for the forces and phonopy 4.13 for the interpolation, with our own scripts for the force constants and sums", "known_error": "In our tests of r²SCAN, 11 of 136 crystals with a measured structure had an imaginary mode, and in 7 crystals whose lowest mode was at 20i to 73i cm⁻¹, VASP's lay within 9 cm⁻¹ of it."}, "notes": ["Its magnetic state has less symmetry than its space group, as has any distortion that comes with it, which can split modes, and where it makes two kinds of one named point, the softer is listed.", "Wavevectors q are in the reciprocal axes of the conventional cell. After ≡ comes the shortest equivalent one.", "The values leave out spin–orbit coupling.", "The remaining notes are on the crystal's structure and ground state.", "In our tests on oxides, the gap in r²SCAN with a U missed measured ones by 0.5 eV on average, and was about as often too wide as too narrow.", "r²SCAN+U can choose the wrong magnetic order, or give one to a crystal that really has none."], "caution": "Some of these results are doubtful; see the notes after them.", "values": {"conductivity_W_per_m_K": null}, "structure": {"cell": {"a": 5.511, "b": 12.656, "c": 5.507}, "sites": [["Sr", "4i", 0, 0.3529, 0], ["Sr", "4j", 0, 0.1439, 0.5], ["Co", "2a", 0, 0, 0], ["Hf", "2c", 0.5, 0, 0.5], ["O", "4i", 0, 0.1541, 0], ["O", "4j", 0, 0.3354, 0.5], ["O", "8o", 0.2398, 0, 0.2382]], "relaxed_in": "r²SCAN+U (U = 2.3 eV on Co)", "starting_structure": "a guess, made by putting other elements into another crystal's structure, and relaxing or resizing it with learned potentials"}, "ground_state": {"method": "r²SCAN+U", "program": "our DFT code", "energy_above_hull_meV_per_atom": 5, "magnetic_order": "antiferromagnetic"}, "notes_on_the_results": {"notes": ["No conductivity was calculated, since the Boltzmann equation needs every phonon to be real.", "There are imaginary modes at 4 of the 8 wavevectors that were calculated. The lowest calculated mode is 477i cm⁻¹ at q = (1, 0, 1/2) ≡ (0, 1, 1/2). It has 93% of its kinetic energy on O. O moves furthest. So the crystal, as calculated, would distort at 0 K. But the noise in the force constants is put at 0.36 eV/Å², far above the usual. With a Hubbard U that can mean that the slightest shifts rearrange the electrons, so that the forces aren't proportional to them. The size of that frequency then means little.", "With a Hubbard U, so large an imaginary mode, beside unusually noisy force constants, may mean that the electrons' calculated state is itself unstable, or nearly so, to an order of charges or orbitals that its cell or symmetry leaves out. It then doesn't show that the real crystal distorts. So none of its frequencies counts as a value.", "Its d or f orbitals are ordered, and how its modes split depends on which of their states the search found."]}, "run_times": {"this_property": ["Our DFT code, r²SCAN+U single point, 121 runs (spin-polarised): from 36 s (28 atoms, 64 k-points) to 5.0 min (56 atoms, 32 k-points) on 16 vCPUs (AMD EPYC), summing to 5.1 h.", "Our DFT code, PBEsol+U single point, 2 runs (28 atoms, 24 k-points, spin-polarised): 26 to 59 s each on 4 vCPUs (AMD EPYC).", "Our DFT code, PBEsol+U single point (28 atoms, 120 k-points, spin-polarised): 37 s on 16 vCPUs (AMD EPYC).", "Our DFT code, PBEsol+U search for the lowest filling of the orbitals (28 atoms, 8 k-points, spin-polarised, light settings): 3.2 min on 4 vCPUs (AMD EPYC).", "Our DFT code, PBEsol+U relaxation (28 atoms, 24 k-points, spin-polarised, 6 steps): 24 s on 16 vCPUs (AMD EPYC).", "Our DFT code, PBEsol+U single point with band energies, 2 runs (28 atoms, 120 k-points, spin-polarised): 40 s (bands at 72 k-points) and 44 s (bands at 15 k-points) on 16 vCPUs (AMD EPYC).", "Our DFT code, PBEsol+U DFPT permittivity and Born charges with their ground state (28 atoms, 60 k-points, further k-points of its own for the field's response, spin-polarised): 6.4 min on 16 vCPUs (AMD EPYC).", "phonopy, phonon spectrum and thermal properties from given force constants (14 atoms): 10 s on 4 vCPUs (Intel Xeon).", "phonopy, phonon density of states from given force constants (14 atoms): 5 s on 4 vCPUs (Intel Xeon).", "Together these used 85 vCPU-hours."]}}